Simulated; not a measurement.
{"formula": "C3H10CdCl2O2S", "space_group": "Pna2_1", "property": "relaxed structure and formation energy", "method": {"name": "r²SCAN+rVV10", "program": "dft", "known_error": "On molecular and organic crystals with hydrogen in our tests, none with a Hubbard U, it put 14 formation energies 0.1 eV per atom below their measured enthalpies, and made volumes 5% too small, on average. Its competing phases and elements may have used any of our builds. Put on one zero, their energies agreed within 0.13 meV per atom in nine of ten, but about one magnetic run in fifty ended in another state."}, "notes": ["The hull is built from a list of measured and predicted phases of these elements, in the same method. Most of those were relaxed by a learned potential and then loosely by DFT, which in a few left the potential's cell as it was.", "The formation energy leaves out zero-point energy, which matters with so much hydrogen.", "An organic compound can lie far above the hull and still keep, since its bonds change only over high barriers.", "The groups are judged by their atoms' distances, and leave out bonds to metals.", "A label such as H1 counts that element's sites, in the structure's order.", "Our list of phases has no other structure of this formula, so none was compared.", "The gap in r²SCAN+rVV10 is typically 20 to 30% too narrow, by our tests."], "values": {"formation_energy_eV_per_atom": -0.553, "energy_above_hull_meV_per_atom": 116, "cohesive_energy_eV_per_atom": 3.67, "band_gap_eV": 4.7, "gap_is_direct": true, "least_direct_gap_eV": 4.7, "density_g_per_cm3": 2.22, "volume_Å3_per_atom": 11.55, "magnetic_order": "none", "covalent_groups_of_non_metals_per_formula_unit": {"C2H6OS": 1, "CH4O": 1}, "dimensions_of_bonding": 1, "is_polar": true, "nearest_neighbours_Å": {"H–O": 0.99, "H–C": 1.09, "O–S": 1.54, "Cd–O": 2.35, "Cd–Cl": 2.58}, "neighbours": {"Cd": "2 O at 2.35 and 2.36 Å and 4 Cl (1 at 2.58, 2 at 2.61 and 1 at 2.62 Å) [CdO₂Cl₄ octahedron, angles 84 to 96°]", "H1, H2, H3, H4, H5, H6, H7, H9 and H10": "1 C at 1.09 Å", "H8": "1 O at 0.99 Å, facing 1 O at 1.75 Å (O–H···O 177°)", "C1 and C2": "3 H at 1.09 Å and 1 S at 1.78 to 1.79 Å", "C3": "3 H at 1.09 Å and 1 O at 1.43 Å", "O1": "1 H at 0.99 Å, 1 C at 1.43 Å and 1 Cd at 2.35 Å (C–O–Cd 118°)", "O2": "1 S at 1.54 Å and 1 Cd at 2.36 Å (S–O–Cd 120°)", "S": "1 O at 1.54 Å and 2 C at 1.78 and 1.79 Å", "Cl1 and Cl2": "2 Cd at 2.58 to 2.62 Å (91 to 92° apart)"}, "shortest_distances_of_other_pairs_Å": {"Cd–Cd": 3.73}, "lowest_mixture_of_other_formulas": [{"formula": "(H3O)Cl·2H2O", "space_group": "Cc", "share_of_atoms": 0.386, "formation_energy_eV_per_atom": -1.036, "structure_is_from": "the Materials Project"}, {"formula": "CH4", "space_group": "I-43m", "share_of_atoms": 0.307, "formation_energy_eV_per_atom": -0.258, "structure_is_from": "the Materials Project"}, {"formula": "Cd(SH)Cl", "space_group": "Pmn2_1", "share_of_atoms": 0.14, "formation_energy_eV_per_atom": -0.819, "structure_is_from": "our own calculations"}, {"formula": "C", "share_of_atoms": 0.097}, {"formula": "CdCl2", "space_group": "R-3m", "share_of_atoms": 0.053, "formation_energy_eV_per_atom": -1.429, "structure_is_from": "the Materials Project"}, {"formula": "S", "share_of_atoms": 0.018}], "energy_above_that_mixture_meV_per_atom": 116}, "measured": ["Measured at 150 K: a = 8.402 Å, b = 14.280 Å and c = 7.498 Å (Nieuwenhuyzen et al., Acta Crystallographica C, 1993; COD 2001625). The relaxed volume is 2.4% smaller. In the measured cell, the relaxed fractional coordinates put every atom but H within 0.17 Å of its measured place, and every H within 0.53 Å. A measured place of H is often rough, above all where it was found with X-rays, which hardly see H and put it too near the atom that it is bonded to.", "Measured: volume 11.84 Å³/atom (150 K, diffraction)."], "structure": {"cell": {"a": 8.272, "b": 14.225, "c": 7.464}, "sites": [["Cd", "4a", -0.0015, 0.0002, 0.0023], ["H", "4a", 0.0231, 0.5169, 0.3178], ["H", "4a", 0.0705, 0.7657, 0.4943], ["H", "4a", 0.0067, 0.69, 0.3143], ["H", "4a", 0.0945, 0.4899, 0.018], ["H", "4a", 0.092, 0.446, 0.5013], ["H", "4a", 0.1044, 0.3064, 1.0205], ["H", "4a", 0.0571, 0.2295, 0.528], ["H", "4a", 0.2002, 0.1133, 0.7113], ["H", "4a", 0.2115, 0.2039, 0.3704], ["H", "4a", 0.2363, 0.7528, 0.0818], ["C", "4a", 0.0151, 0.6989, 0.4592], ["C", "4a", 0.0274, 0.5096, 0.4628], ["C", "4a", 0.1817, 0.205, 0.5124], ["O", "4a", 0.1999, 0.1111, 0.5794], ["O", "4a", 0.2046, 0.1114, 0.9452], ["S", "4a", 0.1364, 0.6074, 0.5517], ["Cl", "4a", 0.1324, 0.8968, 0.7527], ["Cl", "4a", 0.1678, 0.9193, 0.2541]], "relaxed_in": "r²SCAN+rVV10", "before_relaxation": {"source": "a measured one from the Crystallography Open Database", "space_group": "Pna2_1", "cell": {"a": 8.402, "b": 14.28, "c": 7.498}, "sites": [["Cd", "4a", 0.0007, 0.0006, 0], ["H", "4a", 0.0167, 0.5148, 0.336], ["H", "4a", 0.0323, 0.7515, 0.5283], ["H", "4a", 0.0519, 0.7098, 0.3362], ["H", "4a", 0.0725, 0.5069, 0.019], ["H", "4a", 0.0872, 0.4524, 0.4888], ["H", "4a", 0.0913, 0.3215, 0.9563], ["H", "4a", 0.1025, 0.2337, 0.5315], ["H", "4a", 0.191, 0.12, 0.6848], ["H", "4a", 0.2105, 0.1982, 0.375], ["H", "4a", 0.2117, 0.7359, 0.051], ["C", "4a", 0.0188, 0.6966, 0.4558], ["C", "4a", 0.0301, 0.509, 0.4628], ["C", "4a", 0.1998, 0.2019, 0.5018], ["O", "4a", 0.1979, 0.1098, 0.5768], ["O", "4a", 0.2069, 0.1072, 0.9475], ["S", "4a", 0.136, 0.6044, 0.5475], ["Cl", "4a", 0.126, 0.8977, 0.7509], ["Cl", "4a", 0.1641, 0.9207, 0.2546]]}}, "notes_on_the_results": {"notes": ["DFT reaches this structure both by itself and after a learned potential has taken the relaxation's first steps. No distortion of lower symmetry was looked for, except any that an order of spins or orbitals brings, so the crystal may be unstable against one.", "Through its 2 O and 4 Cl, Cd shares edges with 2 Cd. That count leaves out C and S.", "The strongest bonds, judged by their lengths, form chains, and the shortest contact between those is H–H at 2.35 Å. Between atoms other than H it is C–O at 3.26 Å.", "The formation energy is relative to hcp Cd, H₂ molecules, graphite, O₂ molecules, orthorhombic S₈ and Cl₂ molecules.", "The relaxed crystal is itself among the listed phases, and the Materials Project or the COD lists a sample in its space group.", "No moments survive from a start with parallel spins.", "The band gap is direct, at Γ. The valence bands are as high at the zone-boundary point k = (0, 0.5, 0), to within 0.01 eV. Here k is in the reciprocal axes of the conventional cell."]}, "run_times": {"relaxation_and_ground_state": ["The learned potential PET-MAD, first guess at the structure, which DFT may not use (76 atoms): 47 s on 4 vCPUs (AMD EPYC).", "r²SCAN+rVV10 single point, 2 runs (76 atoms, 12 k-points, spin-polarised): 26 to 29 s each on 16 vCPUs (AMD EPYC).", "r²SCAN+rVV10 relaxation, 3 runs (76 atoms): from 39 s (48 k-points, 2 steps) to 60 s (12 k-points, 12 steps) on 16 vCPUs (AMD EPYC), summing to 2.4 min.", "r²SCAN+rVV10 single point with band energies, 2 runs (76 atoms, 18 k-points): 15 s (bands at 8 k-points) and 39 s (bands at 22 k-points) on 16 vCPUs (AMD EPYC).", "Together these used 70 vCPU-minutes."]}}